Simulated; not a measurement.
{"formula": "MgMo3Se4", "space_group": "P-1", "property": "spin–orbit splittings at the band edges", "method": {"name": "r²SCAN with spin–orbit coupling", "program": "dft", "known_error": "In our tests on 11 semiconductors with no atom heavier than tellurium, r²SCAN's split-off energies were typically 5% under the measured ones (in Carrier and Wei, arXiv:cond-mat/0403409), while its gaps are usually too narrow, and its spin splittings have had only one test against measurement (Sakano et al., arXiv:1205.3005)."}, "notes": ["The bands, and so the gap, were made self-consistent with spin–orbit coupling, with no atom moved.", "The crystal has an inversion, which with time reversal keeps every level twofold, so no band's spins are split.", "Coordinates of k are in the reciprocal axes of the conventional cell.", "The remaining notes are on the crystal's structure and ground state.", "The gap in r²SCAN is typically 20 to 30% too narrow, by our tests."], "values": {"r²SCAN_gap_without_the_coupling_eV": 1.38, "r²SCAN_gap_with_the_coupling_eV": 1.37, "valence_top_at": "near k = (0.44, −0.13, 0.25)", "conduction_bottom_at": "near k = (−0.19, 0.44, 0.19)", "valence_spin_splitting_meV": 0, "valence_spin_splitting_coefficient_α_eV_Å": 0, "conduction_spin_splitting_meV": 0, "conduction_spin_splitting_coefficient_α_eV_Å": 0}, "structure": {"cell": {"a": 6.933, "b": 7.013, "c": 6.989, "alpha": 83.28, "beta": 91.98, "gamma": 82.85}, "sites": [["Mg", "1a", 0, 0, 0], ["Mg", "1f", 0.5, 0, 0.5], ["Mo", "2i", 0.043, 0.7526, 0.4156], ["Mo", "2i", 0.0779, 0.5317, 0.7541], ["Mo", "2i", 0.2551, 0.4176, 0.4508], ["Se", "2i", 0.1447, 0.1236, 0.2962], ["Se", "2i", 0.2168, 0.632, 0.1136], ["Se", "2i", 0.2872, 0.1921, 0.786], ["Se", "2i", 0.37, 0.6906, 0.6315]], "relaxed_in": "r²SCAN", "starting_structure": "a calculated one from the Alexandria database"}, "ground_state": {"method": "r²SCAN", "program": "dft", "energy_above_hull_meV_per_atom": 0, "magnetic_order": "none"}, "notes_on_the_results": {"notes": ["Without the coupling, neither edge is a threefold level that lies clear of the other bands, so no split-off energy is given.", "The remaining notes are on the crystal's structure and ground state.", "The crystal's relaxation began in space group P-1 with 32 atoms in the primitive cell, and ended within 0.03 Å of a smaller cell in that group."]}, "run_times": {"this_property": ["r²SCAN+SOC single point with band energies (16 atoms, 36 k-points, with a search for the band edges over many further k-points): 35 s on 16 vCPUs (Intel Xeon)."]}}